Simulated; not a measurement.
{"formula": "PtS2", "space_group": "P-3m1", "property": "an insulator's band gap by Slater's half-occupation idea, a semilocal stand-in for GW", "method": {"name": "the DFT-1/2 method, starting from the crystal as relaxed in r²SCAN+rVV10", "program": "VASP 6.6.1; Quantum ESPRESSO 7.5 for the free atoms' tabulated potentials", "run_in": "PBEsol-1/2", "in_general": "Ferreira, Marques and Teles's method (2008) adds to PBEsol the change in an atom's potential on losing half an electron, cut off to give the widest gap. It is self-consistent, without spin–orbit coupling. Against Tran and Blaha's measured gaps (2017), ours average 0.3 eV too wide for 32 semiconductors (at worst 1.0), and too narrow for five wide-gap oxides (0.5), seven wide-gap halides (1.0), and copper(I) oxide and halides (0.9). Quantum ESPRESSO's atomic code gives that change in the potential, and VASP the levels. Our own scripts trim the change, add it to the PAW data, choose the shells and radii, and find the band edges.", "caveats": ["Its base functional and its rule for d shells were kept here partly because the alternatives overshot measured gaps further, and this crystal may have been among those compared."]}, "values": {"band_gap_in_PBEsol-1/2_in_eV": 1.16, "excess_of_the_least_direct_gap_over_the_band_gap_in_PBEsol-1/2_in_eV": 0.18}, "structure": {"cell": {"a": 3.552, "c": 5.127}, "sites": [["Pt", "1a", 0, 0, 0], ["S", "2d", "1/3", "2/3", 0.2391]], "relaxed_in": "r²SCAN+rVV10", "starting_structure": "a measured one from the Crystallography Open Database"}, "notes_on_the_results": {"notes": ["Band gap in PBEsol-1/2, by VASP, on the structure that r²SCAN+rVV10 gave: 1.16 eV, indirect, from Γ to a point near k = (0, 0.27, 0.31). The least direct gap is 1.34 eV, at a point near k = (0, 0.24, 0.29). Here k is in the reciprocal axes of the conventional cell.", "In plain PBEsol, the valence top's projection on the atoms' orbitals is 92% S p. Pt 5d came to hold a quarter of it once another shell had been corrected. Half an electron was taken from each of S 3p and Pt 5d.", "The radii were scanned on a coarser k-mesh, where plain PBEsol gives a gap of 0.54 eV. With S 3p's potential cut off at 1.44, 1.68 and 1.97 Å, the gap is 1.05, 1.16 and 1.03 eV, against 0.30 without it, so 1.67 Å was taken, at the peak of a curve through those. With Pt 5d's potential cut off at 1.90, 2.23 and 2.61 Å, the gap is 1.11, 1.16 and 1.10 eV, against 1.14 without it, so 2.22 Å was taken, at the peak of a curve through those.", "With the correction, the projection is 98% S p at the valence top, and 57% Pt d and 31% S p at the conduction bottom. The correction of Pt 5d is doubtful, since it ends with much of the conduction bottom and little of the top.", "Band gap in r²SCAN+rVV10 itself, by our DFT code in the ground state: 0.78 eV, indirect, from a point near k = (0, 0.17, 0.17) to a point near k = (0, 0.28, 0.29)."]}, "run_times": {"this_calculation": ["VASP, PBEsol-1/2 ground state and band-edge search, with the coarser runs that choose the correction (3 atoms, 384 k-points): 3.9 min on 16 vCPUs (AMD EPYC)."]}}